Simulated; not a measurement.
{"formula": "GaGeF5", "space_group": "Immm", "property": "elastic stiffness", "method": {"name": "r²SCAN, from the stresses under small strains with the atoms relaxed, at 0 K", "program": "our DFT code", "known_error": "In our tests of r²SCAN on semiconductors and insulators without moments, the bulk modulus was typically 6% from the measured one (167 crystals), and the shear modulus 4%, mostly too high (57)."}, "notes": ["These calculations were built for searches that have targets. A number that is said to meet or count for no target, or not to be judged, is one that we don't rely on.", "The remaining notes are on the crystal's structure and ground state.", "The gap of a halide in r²SCAN is typically 25 to 35% too narrow, by our tests."], "caution": "Some of these results are doubtful; see the notes after them.", "values": {"bulk_modulus_GPa": null, "shear_modulus_GPa": null, "young_modulus_GPa": null, "poisson_ratio": null, "elastically_stable": null, "elastic_constants_GPa": null, "density_g_per_cm3": 3.98}, "structure": {"cell": {"a": 3.815, "b": 6.523, "c": 7.962}, "sites": [["Ga", "2a", 0, 0, 0], ["Ge", "2c", 0.5, 0.5, 0], ["F", "2b", 0, 0.5, 0.5], ["F", "4g", 0, 0.2915, 0], ["F", "4i", 0, 0, 0.2342]], "relaxed_in": "r²SCAN", "starting_structure": "a calculated one from the Alexandria database"}, "ground_state": {"method": "r²SCAN", "program": "our DFT code", "energy_above_hull_meV_per_atom": 119, "magnetic_order": "none"}, "repeats": [{"of": "small strains", "report": ["Where the record gives no value, any figure that this repeat has for it isn't a value either.", "VASP relaxed and strained the crystal again, in r²SCAN.", "Stiffness: a strain of about 1% moves atoms by up to 0.17 Å, too far for the stresses to be taken as linear in it, so there are no reliable elastic constants. The crystal is very soft along that motion, or unstable. Atoms of the site F3 move furthest, one of them roughly along b, under the strain ε₁ = −1%, ε₄ = −1.5% (x along a and y in the plane of a and b).", "A linear fit to the stresses all the same gives, in GPa, C₁₁ = 186, C₁₂ = 61.3, C₁₃ = 16.0, C₂₂ = 111, C₂₃ = 25.2, C₃₃ = 262, C₄₄ = 1.1, C₅₅ = 11.6, C₆₆ = 31.5 (atoms relaxed under strains of about 1%, x along a and y in the plane of a and b). Hill's mean of those gives a bulk modulus of 82.0 GPa and a shear modulus of 21.9 GPa. These numbers may be far off, and count for no target."], "run_times": {"this_calculation": ["The learned potential PET-OMat, finite-difference Hessian to precondition DFT's relaxation, 7 runs (7 atoms): 9 to 13 s each on 4 vCPUs (AMD EPYC), summing to 73 s."]}}], "notes_on_the_results": {"notes": ["A strain of about 1% moves atoms by up to 0.17 Å, too far for the stresses to be taken as linear in it, so there are no reliable elastic constants. The crystal is very soft along that motion, or unstable. Atoms of the site F3, counting that element's sites in the structure's order, move furthest, one of them roughly along b, under the strain ε₁ = −1%, ε₄ = −1.5% (x along a and y in the plane of a and b).", "A linear fit to the stresses all the same gives, in GPa, C₁₁ = 184, C₁₂ = 60.8, C₁₃ = 15.3, C₂₂ = 112, C₂₃ = 26.9, C₃₃ = 263, C₄₄ = 2.4, C₅₅ = 11.3, C₆₆ = 31.0 (atoms relaxed under strains of about 1%, x along a and y in the plane of a and b). Hill's mean of those gives a bulk modulus of 82.2 GPa and a shear modulus of 24.0 GPa. These numbers may be far off, and don't count as results."]}, "run_times": {"this_property": ["Our DFT code, r²SCAN relaxation in a fixed cell for the elastic constants, 6 runs (7 atoms, 192 k-points): from 12 s (3 steps) to 18 s (6 steps) on 4 vCPUs (AMD EPYC), summing to 89 s."]}}